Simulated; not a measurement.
{"material": "C2/c Ta₆S(001) on P6₃/mmc Ru(0001)", "family": "joints between two conductors", "design": {"substrate": "Ru", "film": "Ta6S", "fit": 1}, "method": "One abrupt interface between two stoichiometric slabs in vacuum, at 0 K, with the film strained to the substrate. Indices are on the axes of each space group's standard setting. Each crystal was relaxed beforehand in r²SCAN+rVV10 in VASP. The learned potential PET-MAD ranked its faces and endings, and with D3 chose the arrangement, and but for magnetic metals and some other magnets set the film's thinning and inner displacements and each slab's far face, which DFT holds as they are. r²SCAN+rVV10 in our DFT code (PAW, 480 eV, dipole correction) relaxed up to 6 Å on each side of the interface, and the same atoms of each slab alone, for up to three pairs of endings. The values are those of the pair with the highest work of separation less the cost of its two cuts, which is the potential's less what the bare slabs gain in DFT.", "check_against_measurements": {"summary": "The works were compared with published values for 30 pairs. The 6 pairs of solid elements, whose values rest on estimated surface energies, were 0.27 J/m² off (root mean square), but the 24 of a metal on a carbide, nitride or boride, mostly measured as liquid drops and then raised by 28% (the median by which the solid metals' calculated surface energies exceed their liquids' measured surface tensions), were 1.3 J/m² too high on average, and their differences hardly beat predicting none (1.15 against 1.26 J/m²). The work functions of 41 faces, nearly all of elements, were 0.31 eV off, and 0.11 eV too low on average. Works between other compounds, and the distance, are unchecked. About a fifth of the library was added after this comparison: most of its magnets, ordered alloys and semimetals, every crystal of over 24 atoms, and those with Pr, Nd or a noble gas.", "properties": {"work of separation": {"bar": "missed, with an error in a change of 1.18 J/m², against a bar of 0.45 and 1.44 for predicting no change", "least_change_taken_as_resolved": "1.45 J/m²"}, "contact potential": {"bar": "missed, with an error in a change of 0.41 eV, against a bar of 0.30 and 0.82 for predicting no change", "least_change_taken_as_resolved": "0.45 eV"}}}, "warnings": ["Only those faces of Ta₆S that have small cells were tried, so it may have one of lower energy.", "Nothing tests how far the two crystals would react in time, or whether this interface could be grown. Other faces, endings or oxygen contents can give very different values."], "caution": "Some of these results are doubtful; see the notes after them.", "substrate": {"formula": "Ru", "space_group": "P6_3/mmc", "lattice_lengths_A": [2.699, 2.699, 4.267], "face": "(0001)", "cells_in_the_ending": 1, "outer_planes_before_relaxing": "Ru, Ru at 2.1 Å", "bare_work_function_eV": 5.11}, "film": {"formula": "Ta6S", "space_group": "C2/c", "lattice_lengths_A": [14.161, 5.256, 14.791], "face": "(001)", "cells_in_the_ending": 1, "outer_planes_before_relaxing": "Ta, Ta₂ at 1.0 Å, Ta₂ at 1.9 Å, Ta₂ at 2.8 Å (the cut goes through a plane of Ta₂, and leaves it partly filled, with Ta)", "on_the_relaxed_bare_face": "each element's outermost atom lies at a depth of 0.0 Å for Ta and 4.3 Å for S", "note": "The lattice lengths are the unstrained crystal's, and the bare levels the strained film's.", "bare_work_function_eV": 3.7}, "fit": "2 cells of Ta₆S(001) on 12 of Ru(0001), with [010] along [11-20], in 75.7 Å² and 128 atoms; the film is strained by +2.7% and −1.0% in the plane and −0.6% along its normal", "values": {"work_of_separation_J_per_m2": 5.84, "shortest_distance_across_A": 2.49, "contact_potential_eV": -1.41}, "standard_errors": {}, "definitions": {"work_of_separation_J_per_m2": "The energy to part the interface into two relaxed slabs, with the film still strained.", "shortest_distance_across_A": "The shortest distance between an atom of the substrate and one of the film.", "contact_potential_eV": "The film's work function less the substrate's, on the bare faces that join."}, "search": ["the learned potential PET-MAD, with D3's dispersion, relaxed 32 placings of 2 pairs of endings, and has a work of separation of 6.08 J/m² for this one", "Ru ends, before relaxing and in one cell of its face, in Ru, Ru at 2.1 Å", "Ta₆S ends, before relaxing and in one cell of its face, in Ta, Ta₂ at 1.0 Å, Ta₂ at 1.9 Å, Ta₂ at 2.8 Å (the cut goes through a plane of Ta₂, and leaves it partly filled, with Ta)"], "other_endings": [], "bonding": "shortest distance across 2.49 Å (Ta–Ru, the film's atom first); contacts within 1.17 times their covalent radii and 0.7 Å of both atoms' shortest: Ta–Ru 62.1 per nm² at 2.49–3.23 Å", "structure": {"cell_A": [[-5.398, 0.0, 0.0], [0.0, -14.025, 0.0], [0.0, 0.0, 38.4]], "symbols": "Ru Ru Ru Ru Ru Ru Ru Ru Ru Ru Ru Ru Ru Ru Ru Ru Ru Ru Ru Ru Ru Ru Ru Ru Ru Ru Ru Ru Ru Ru Ru Ru Ru Ru Ru Ru Ru Ru Ru Ru Ru Ru Ru Ru Ru Ru Ru Ru Ru Ru Ru Ru Ru Ru Ru Ru Ru Ru Ru Ru Ru Ru Ru Ru Ru Ru Ru Ru Ru Ru Ru Ru Ta Ta S S Ta Ta Ta Ta Ta Ta Ta Ta Ta Ta Ta Ta S S Ta Ta Ta Ta Ta Ta Ta Ta Ta Ta Ta Ta S S Ta Ta Ta Ta Ta Ta Ta Ta Ta Ta Ta Ta S S Ta Ta Ta Ta Ta Ta Ta Ta Ta Ta", "substrate_atoms": 72, "positions_from_the_learned_potential_A": [[-4.05, -10.13, 7.05], [-2.7, -10.91, 9.1], [-4.05, -10.13, 11.25], [-2.67, -10.91, 13.36], [-3.93, -10.09, 15.48], [-2.47, -10.95, 17.6], [-1.35, -10.13, 7.05], [-5.4, -10.91, 9.1], [-1.35, -10.13, 11.25], [-5.37, -10.91, 13.38], [-1.27, -10.08, 15.5], [-5.2, -10.77, 17.53], [-2.7, -7.79, 7.05], [-1.35, -8.57, 9.1], [-2.7, -7.79, 11.25], [-1.32, -8.56, 13.38], [-2.69, -7.85, 15.48], [-1.2, -8.52, 17.68], [-4.05, -5.46, 7.05], [-2.7, -6.23, 9.1], [-4.05, -5.46, 11.25], [-2.68, -6.24, 13.39], [-4.03, -5.48, 15.52], [-3.45, -5.3, 19.4], [-5.4, -7.79, 7.05], [-4.05, -8.57, 9.1], [-0.0, -7.79, 11.25], [-4.04, -8.57, 13.37], [-5.33, -7.78, 15.51], [-2.54, -6.39, 17.47], [-1.35, -5.46, 7.05], [-5.4, -6.23, 9.1], [-1.35, -5.46, 11.25], [-5.37, -6.24, 13.38], [-1.28, -5.47, 15.49], [-5.33, -6.23, 17.73], [-2.7, -3.12, 7.05], [-1.35, -3.9, 9.1], [-2.7, -3.12, 11.25], [-1.38, -3.9, 13.37], [-2.78, -3.07, 15.51], [-1.57, -3.94, 17.61], [-4.05, -0.78, 7.05], [-2.7, -1.56, 9.1], [-4.05, -0.78, 11.25], [-2.73, -1.55, 13.38], [-4.12, -0.77, 15.51], [-2.85, -1.49, 17.69], [-5.4, -3.12, 7.05], [-4.05, -3.9, 9.1], [-0.0, -3.12, 11.25], [-4.08, -3.9, 13.39], [-0.11, -3.08, 15.49], [-4.24, -3.76, 17.54], [-1.35, -0.78, 7.05], [-5.4, -1.56, 9.1], [-1.35, -0.78, 11.25], [-0.01, -1.56, 13.37], [-1.36, -0.84, 15.48], [-1.5, -13.39, 17.46], [-2.7, -12.47, 7.05], [-1.35, -13.25, 9.1], [-2.7, -12.47, 11.25], [-1.37, -13.25, 13.38], [-2.77, -12.48, 15.48], [-0.59, -12.3, 19.39], [-5.4, -12.47, 7.05], [-4.05, -13.25, 9.1], [-0.0, -12.47, 11.25], [-4.07, -13.25, 13.37], [-0.02, -12.49, 15.51], [-4.12, -13.23, 17.72], [-3.54, -12.62, 31.35], [-1.19, -13.94, 30.54], [-1.74, -3.41, 31.12], [-3.84, -0.53, 30.09], [-5.05, -3.78, 29.7], [-2.39, -5.18, 29.18], [-2.31, -2.16, 29.08], [-2.38, -13.21, 28.16], [-5.19, -1.21, 28.09], [-3.73, -3.65, 27.17], [-1.03, -3.74, 27.13], [-5.2, -13.2, 26.3], [-2.3, -1.24, 26.18], [-5.05, -5.28, 25.28], [-5.11, -2.17, 25.16], [-2.41, -3.88, 24.53], [-3.77, -0.13, 24.5], [-4.75, -3.74, 23.41], [-0.63, -0.07, 23.33], [-3.29, -1.71, 22.69], [-3.36, -12.7, 22.59], [-0.67, -2.56, 21.72], [-3.18, -4.72, 21.82], [-1.96, -0.18, 20.52], [-4.64, -0.23, 20.62], [-3.13, -2.73, 19.87], [-0.62, -4.6, 19.87], [-0.23, -1.69, 18.25], [-0.84, -5.6, 31.35], [-3.89, -6.93, 30.54], [-4.44, -10.42, 31.12], [-1.14, -7.55, 30.09], [-2.35, -10.79, 29.7], [-5.09, -12.2, 29.18], [-5.01, -9.17, 29.08], [-5.08, -6.2, 28.16], [-2.49, -8.23, 28.09], [-1.03, -10.67, 27.17], [-3.73, -10.75, 27.13], [-2.5, -6.19, 26.3], [-5.0, -8.26, 26.18], [-2.35, -12.29, 25.28], [-2.42, -9.18, 25.16], [-5.11, -10.89, 24.53], [-1.08, -7.14, 24.5], [-2.1, -10.75, 23.41], [-3.34, -7.07, 23.34], [-0.68, -8.73, 22.68], [-0.67, -5.68, 22.6], [-3.47, -9.58, 21.73], [-0.53, -11.74, 21.82], [-4.75, -7.19, 20.67], [-2.04, -7.23, 20.51], [-0.87, -9.75, 19.88], [-3.43, -11.61, 19.87], [-3.79, -8.71, 18.31]], "relaxed_positions_A": [[-4.05, -10.13, 7.05], [-2.7, -10.91, 9.1], [-4.05, -10.13, 11.25], [-2.67, -10.91, 13.36], [-3.96, -10.11, 15.47], [-2.5, -10.92, 17.6], [-1.35, -10.13, 7.05], [-5.4, -10.91, 9.1], [-1.35, -10.13, 11.25], [-5.38, -10.91, 13.39], [-1.28, -10.09, 15.51], [-5.22, -10.75, 17.54], [-2.7, -7.79, 7.05], [-1.35, -8.57, 9.1], [-2.7, -7.79, 11.25], [-1.32, -8.56, 13.38], [-2.7, -7.86, 15.49], [-1.22, -8.52, 17.68], [-4.05, -5.46, 7.05], [-2.7, -6.23, 9.1], [-4.05, -5.46, 11.25], [-2.68, -6.23, 13.4], [-4.06, -5.48, 15.52], [-3.45, -5.23, 19.39], [-5.4, -7.79, 7.05], [-4.05, -8.57, 9.1], [-0.0, -7.79, 11.25], [-4.04, -8.56, 13.38], [-5.34, -7.77, 15.51], [-2.57, -6.38, 17.48], [-1.35, -5.46, 7.05], [-5.4, -6.23, 9.1], [-1.35, -5.46, 11.25], [-5.39, -6.23, 13.39], [-1.31, -5.46, 15.5], [-5.38, -6.2, 17.74], [-2.7, -3.12, 7.05], [-1.35, -3.9, 9.1], [-2.7, -3.12, 11.25], [-1.38, -3.89, 13.36], [-2.77, -3.08, 15.5], [-1.55, -3.91, 17.61], [-4.05, -0.78, 7.05], [-2.7, -1.56, 9.1], [-4.05, -0.78, 11.25], [-2.73, -1.55, 13.38], [-4.11, -0.76, 15.5], [-2.84, -1.5, 17.68], [-5.4, -3.12, 7.05], [-4.05, -3.9, 9.1], [-0.0, -3.12, 11.25], [-4.07, -3.9, 13.4], [-0.1, -3.09, 15.47], [-4.23, -3.74, 17.54], [-1.35, -0.78, 7.05], [-5.4, -1.56, 9.1], [-1.35, -0.78, 11.25], [-0.01, -1.55, 13.38], [-1.36, -0.85, 15.48], [-1.49, -13.39, 17.47], [-2.7, -12.47, 7.05], [-1.35, -13.25, 9.1], [-2.7, -12.47, 11.25], [-1.37, -13.25, 13.39], [-2.74, -12.47, 15.49], [-0.59, -12.26, 19.39], [-5.4, -12.47, 7.05], [-4.05, -13.25, 9.1], [-0.0, -12.47, 11.25], [-4.06, -13.24, 13.39], [0.01, -12.49, 15.51], [-4.07, -13.21, 17.72], [-3.5, -12.61, 31.4], [-1.16, -13.94, 30.6], [-1.71, -3.4, 31.17], [-3.8, -0.53, 30.14], [-5.02, -3.77, 29.75], [-2.36, -5.18, 29.23], [-2.28, -2.16, 29.13], [-2.35, -13.21, 28.21], [-5.16, -1.21, 28.14], [-3.7, -3.65, 27.22], [-1.0, -3.73, 27.19], [-5.17, -13.19, 26.35], [-2.27, -1.24, 26.23], [-5.02, -5.28, 25.33], [-5.08, -2.16, 25.21], [-2.38, -3.87, 24.58], [-3.75, -0.12, 24.56], [-4.7, -3.72, 23.44], [-0.62, -0.05, 23.36], [-3.27, -1.68, 22.74], [-3.37, -12.68, 22.62], [-0.66, -2.56, 21.77], [-3.14, -4.67, 21.81], [-1.95, -0.15, 20.57], [-4.65, -0.22, 20.63], [-3.05, -2.7, 19.87], [-0.59, -4.58, 19.89], [-0.18, -1.66, 18.19], [-0.81, -5.6, 31.4], [-3.86, -6.92, 30.6], [-4.41, -10.42, 31.17], [-1.11, -7.54, 30.14], [-2.32, -10.78, 29.75], [-5.06, -12.19, 29.23], [-4.98, -9.17, 29.13], [-5.05, -6.2, 28.21], [-2.46, -8.22, 28.14], [-1.0, -10.66, 27.22], [-3.7, -10.74, 27.19], [-2.47, -6.18, 26.35], [-4.97, -8.25, 26.23], [-2.32, -12.29, 25.33], [-2.38, -9.17, 25.21], [-5.08, -10.89, 24.58], [-1.05, -7.12, 24.55], [-2.07, -10.73, 23.44], [-3.31, -7.04, 23.35], [-0.66, -8.69, 22.73], [-0.64, -5.64, 22.62], [-3.47, -9.58, 21.79], [-0.53, -11.7, 21.82], [-4.73, -7.19, 20.68], [-2.04, -7.2, 20.5], [-0.94, -9.73, 19.88], [-3.43, -11.59, 19.89], [-3.87, -8.67, 18.22]], "largest_force_eV_per_A": 0.073}, "notes_on_the_results": {"warnings": ["The joined cell has rearranged, moving an atom of Ru in Ru by 2.7 Å, and another search could end elsewhere.", "The crystals have begun to react or mix, and the values include that. These atoms have lost at least half of their shortest bonds to their own crystal, and are bonded to the other: 2 Ru of Ru (from Ru to Ta)."]}, "run_times": ["structure search with the learned potential PET-MAD and D3 (128 atoms): 264 s on 16 vCPUs (AMD EPYC).", "r²SCAN+rVV10 relaxation of a slab in our DFT code, 3 runs (56 to 128 atoms): 77 to 391 s each on 16 vCPUs (AMD EPYC, Intel Xeon).", "r²SCAN+rVV10 single point of a slab in our DFT code, 3 runs (56 to 128 atoms): 18 to 244 s each on 16 vCPUs (AMD EPYC)."]}